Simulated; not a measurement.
{"material": "amorphous SiO₂/largely crystalline HfO₂ with an oxide layer of 75% V and 25% Y", "family": "dipole layers between amorphous silica and largely crystalline hafnia", "design": {"dopant": "V", "codopant": "Y", "share": 25}, "added_cations_1e14_per_cm2": {"V": 5.44, "Y": 1.81}, "method": "Learned potentials made this structure. NEP89 quenched the two films, and PET-MAD relaxed them, and then, with every mass set to 25 u, melted the middle of the stack at 5000 K, held it at 3200 K for 4.5 ps, cooled it to 1400 K in 9 ps and then to 100 K, and relaxed it. r²SCAN at 500 eV (PAW, Γ point, dipole correction) then relaxed it for up to 12 steps, towards 0.12 eV/Å. Atoms tagged 0 stayed where the potentials put them, and those tagged 2 moved as one body. The undoped stacks' and crystalline oxides' values were calculated beforehand in the DFT code, with the same PAW files. A threshold shift is the vacuum step of a blank, which is the same stack with a layer of HfO₂, less this stack's.", "check_against_measurements": "This method missed its check: for six elements, differences between mean shifts were 0.32 V off, where 0.25 was allowed and predicting no change gives 0.44. That supports a large change's direction, and not its size. The other quantities are unchecked. No measured shift was compared for V. Measured with Y alone, in other stacks: −0.14 V for 0.1 nm of its oxide, and −0.22 V for 0.7 nm (Zheng et al., IEEE Transactions on Electron Devices, 2022).", "limits": "There is no silicon channel, gate metal or fixed charge, and the layer was put at the interface by hand. The potentials have no explicit long-range electrostatics. PET-MAD's energies favour large dipoles more than r²SCAN's do, so it probably exaggerates differences between layers. The slab's free faces can set its gap. The melt's height is fixed by an assumed volume for each oxide, which the added thickness mostly repeats.", "note": "This is one small glass. Its step scatters from glass to glass by 0.6 to 1.2 V, depending on the layer, so only the mean of many is a prediction. A state's shares are as the DFT code divides it among the atoms, and another division would give other shares.", "zero_of_the_shifts": "The blank only adds HfO₂ to HfO₂, which should shift nothing, yet its vacuum step lies 0.26 ± 0.05 V from that of the stack with no layer, for an unknown cause. So the zero of these shifts is unsure by about that much, and those from the blank were mostly more negative than the measured ones.", "threshold_shift_of_all_cells_V": {"mean": -0.318, "standard_error": 0.074, "cells": 126, "mean_from_the_stack_with_no_layer": -0.05}, "r2SCAN": {"vacuum_step_hafnia_less_silica_eV": -1.129, "slab_gap_eV": 2.079, "highest_filled_state_shares": {"O": 0.95, "Si": 0.0, "Hf": 0.05, "V": 0.0, "Y": 0.0}, "lowest_empty_state_shares": {"O": 0.26, "Si": 0.02, "Hf": 0.0, "V": 0.72, "Y": 0.0}, "threshold_shift_V": -0.551, "largest_force_left_eV_per_angstrom": 0.28, "dopants": {"V": {"effective_coordination_number": 3.7, "oxygen_bond_angstrom": 1.703, "share_of_its_oxygens_on_Si": 0.22, "share_of_its_oxygens_on_Hf": 0.48}, "Y": {"effective_coordination_number": 5.12, "oxygen_bond_angstrom": 2.261, "share_of_its_oxygens_on_Si": 0.45, "share_of_its_oxygens_on_Hf": 0.18}}, "Si_O_Si_bridges": 44, "oxygens_on_one_Si": 8, "O_O_bonds": 0}, "structure_from_the_learned_potentials": {"cell_angstrom": [10.5, 10.5, 30.0], "elements": "O O Si O O Si O Si Si O O O Si O O O O O O O O O O Si O O O O O Si Si O Si Si O O O O Si O O O O Si Si O Si Si Si O O Si Si O Si O O O Si O O O Si O Si O O Si O O O Si O O Hf O O O Hf O Hf O O O O O O Hf O O Hf O O O O O Hf O Hf O Hf O Hf O Hf Hf O Hf Hf Hf O Hf O O Hf O O Hf O Hf O Hf O O O O O O O O Hf Hf O Hf O O O O Hf O Hf O O O O O O O O O V O O O V O V O O Y V O Y O V O O V O O", "tags": "10111001000001111011110001100110010111100010001010000010110100100001101012122121121112211211112112221122221222212121212211221221111211122221121211111111111111111111111111", "positions_angstrom": [[7.003, 6.274, 10.931], [4.267, 9.809, 8.81], [2.058, 1.086, 11.847], [9.974, 3.973, 13.62], [0.795, 2.062, 12.168], [1.011, 0.326, 6.762], [6.202, 9.382, 6.889], [6.682, 10.243, 11.794], [4.406, 6.244, 7.231], [1.91, 1.123, 5.661], [3.037, 5.492, 7.622], [6.726, 3.792, 5.202], [10.164, 8.204, 6.65], [1.132, 6.389, 9.944], [8.567, 4.228, 16.29], [1.697, 10.077, 12.399], [9.54, 0.201, 10.91], [7.624, 4.59, 7.62], [2.287, 8.799, 10.246], [5.128, 10.222, 12.198], [3.297, 1.588, 12.731], [2.508, 0.904, 10.296], [8.337, 10.475, 7.88], [10.288, 6.881, 9.191], [7.386, 8.302, 8.928], [1.929, 3.946, 9.38], [7.327, 8.785, 11.49], [5.408, 3.419, 7.483], [9.9, 5.67, 8.185], [1.818, 8.515, 11.779], [6.176, 4.93, 11.309], [10.489, 1.35, 7.468], [3.357, 1.663, 6.188], [1.318, 4.895, 10.525], [8.288, 2.269, 6.548], [10.414, 4.264, 11.021], [2.218, 5.015, 11.86], [1.751, 3.893, 15.036], [7.676, 7.637, 10.383], [9.252, 4.658, 5.698], [2.946, 2.609, 7.469], [0.332, 9.541, 6.037], [3.004, 7.533, 12.484], [2.288, 4.052, 7.797], [7.985, 3.82, 6.23], [8.599, 2.178, 9.184], [8.501, 1.348, 10.577], [4.647, 9.438, 7.269], [2.74, 10.086, 9.352], [0.233, 6.815, 6.015], [1.908, 10.267, 7.987], [6.268, 4.406, 8.473], [8.918, 1.454, 7.786], [4.84, 5.424, 5.865], [4.398, 0.589, 13.413], [10.433, 8.205, 8.264], [0.404, 8.002, 12.259], [6.312, 3.951, 10.003], [7.622, 9.087, 7.543], [9.219, 7.208, 10.332], [4.16, 0.255, 6.416], [5.475, 5.844, 8.44], [10.138, 3.209, 12.204], [4.175, 7.852, 7.022], [10.364, 5.351, 6.653], [8.543, 8.26, 6.49], [1.026, 4.237, 6.796], [3.429, 5.915, 12.407], [8.685, 2.496, 11.82], [4.233, 2.712, 5.272], [6.946, 0.81, 10.586], [5.255, 3.833, 5.887], [0.223, 0.244, 20.676], [6.77, 0.801, 24.738], [1.062, 4.053, 19.633], [6.773, 4.3, 24.748], [1.519, 0.799, 24.739], [3.032, 0.852, 21.3], [2.815, 9.541, 24.37], [4.782, 0.425, 17.118], [6.506, 5.948, 20.581], [9.54, 2.549, 22.979], [7.852, 2.62, 14.55], [2.717, 4.259, 20.987], [10.39, 5.02, 18.139], [9.212, 7.801, 24.791], [6.818, 6.047, 22.786], [6.768, 2.462, 20.366], [2.797, 9.954, 18.73], [6.815, 9.551, 22.781], [3.118, 6.209, 20.697], [10.453, 7.82, 18.387], [4.784, 6.137, 19.721], [1.535, 8.586, 16.241], [6.819, 2.557, 22.784], [7.554, 7.614, 16.494], [8.74, 3.8, 18.255], [1.567, 6.045, 22.786], [2.817, 2.545, 24.372], [6.771, 7.802, 24.74], [6.695, 9.742, 20.72], [10.222, 2.605, 18.899], [8.066, 9.547, 24.365], [4.287, 9.543, 22.979], [0.153, 0.799, 23.265], [8.068, 2.547, 24.369], [4.318, 8.194, 17.008], [8.067, 6.048, 24.371], [2.816, 6.043, 24.374], [0.152, 7.798, 23.265], [3.96, 7.795, 24.796], [3.587, 1.972, 17.558], [3.965, 4.293, 24.798], [2.037, 5.864, 19.035], [5.401, 7.795, 23.268], [7.654, 4.275, 19.864], [4.29, 6.045, 22.986], [9.386, 0.776, 19.28], [1.519, 7.795, 24.741], [0.156, 4.298, 23.269], [7.78, 2.038, 18.553], [2.019, 9.902, 20.624], [9.212, 0.795, 24.79], [9.538, 9.549, 22.973], [4.69, 5.55, 11.505], [3.96, 0.79, 24.792], [1.57, 2.555, 22.785], [5.557, 0.889, 21.166], [0.028, 4.334, 21.171], [8.055, 0.946, 20.852], [1.029, 6.564, 17.391], [5.406, 4.297, 23.273], [8.112, 9.587, 19.249], [3.758, 2.575, 20.759], [6.014, 7.856, 21.26], [4.292, 2.548, 22.985], [1.565, 9.546, 22.782], [9.215, 4.296, 24.792], [5.401, 0.795, 23.266], [10.081, 10.349, 17.529], [8.557, 8.046, 18.154], [1.522, 4.298, 24.747], [2.418, 7.998, 20.896], [9.54, 6.048, 22.982], [5.752, 7.671, 14.376], [5.005, 2.392, 19.151], [3.811, 10.056, 14.454], [7.794, 6.762, 19.318], [7.564, 0.46, 12.985], [3.778, 5.563, 13.952], [4.323, 9.532, 17.997], [5.45, 9.326, 19.216], [2.436, 2.547, 19.108], [8.352, 8.593, 14.122], [7.022, 2.301, 13.274], [2.708, 6.084, 16.257], [7.35, 7.483, 14.794], [10.362, 6.05, 15.63], [6.562, 3.945, 12.543], [3.574, 8.017, 14.992], [3.098, 4.636, 15.38], [5.489, 1.718, 13.917], [9.783, 9.758, 12.895], [0.145, 0.01, 14.848], [9.286, 4.967, 14.937], [5.482, 4.03, 21.208], [4.0, 3.518, 16.379], [0.861, 10.234, 16.324], [2.006, 0.999, 16.616], [8.009, 5.875, 14.24]]}, "structure_after_r2SCAN": {"cell_angstrom": [10.5, 10.5, 30.0], "elements": "O O Si O O Si O Si Si O O O Si O O O O O O O O O O Si O O O O O Si Si O Si Si O O O O Si O O O O Si Si O Si Si Si O O Si Si O Si O O O Si O O O Si O Si O O Si O O O Si O O Hf O O O Hf O Hf O O O O O O Hf O O Hf O O O O O Hf O Hf O Hf O Hf O Hf Hf O Hf Hf Hf O Hf O O Hf O O Hf O Hf O Hf O O O O O O O O Hf Hf O Hf O O O O Hf O Hf O O O O O O O O O V O O O V O V O O Y V O Y O V O O V O O", "tags": "10111001000001111011110001100110010111100010001010000010110100100001101012122121121112211211112112221122221222212121212211221221111211122221121211111111111111111111111111", "positions_angstrom": [[7.046, 6.284, 10.931], [4.267, 9.809, 8.81], [2.16, 1.128, 11.854], [10.123, 4.035, 13.6], [0.86, 2.058, 12.194], [1.011, 0.326, 6.762], [6.202, 9.382, 6.889], [6.747, 10.28, 11.848], [4.406, 6.244, 7.231], [1.91, 1.123, 5.661], [3.037, 5.492, 7.622], [6.726, 3.792, 5.202], [10.164, 8.204, 6.65], [1.148, 6.406, 9.925], [9.005, 4.188, 16.302], [1.856, 10.12, 12.427], [9.596, 0.23, 10.928], [7.624, 4.59, 7.62], [2.324, 8.821, 10.265], [5.196, 10.281, 12.266], [3.392, 1.664, 12.726], [2.552, 0.928, 10.29], [8.337, 10.475, 7.88], [10.288, 6.881, 9.191], [7.386, 8.302, 8.928], [1.976, 3.958, 9.388], [7.276, 8.819, 11.443], [5.408, 3.419, 7.483], [9.9, 5.67, 8.185], [1.912, 8.551, 11.817], [6.221, 4.947, 11.312], [10.489, 1.35, 7.468], [3.357, 1.663, 6.188], [1.368, 4.925, 10.518], [8.288, 2.269, 6.548], [10.475, 4.258, 10.994], [2.258, 5.064, 11.856], [1.862, 4.008, 15.304], [7.694, 7.662, 10.39], [9.252, 4.658, 5.698], [2.946, 2.609, 7.469], [0.332, 9.541, 6.037], [3.082, 7.55, 12.514], [2.288, 4.052, 7.797], [7.985, 3.82, 6.23], [8.599, 2.178, 9.184], [8.556, 1.378, 10.599], [4.647, 9.438, 7.269], [2.75, 10.1, 9.352], [0.233, 6.815, 6.015], [1.908, 10.267, 7.987], [6.268, 4.406, 8.473], [8.918, 1.454, 7.786], [4.84, 5.424, 5.865], [4.486, 0.682, 13.453], [10.433, 8.205, 8.264], [0.48, 8.102, 12.299], [6.326, 3.964, 10.005], [7.622, 9.087, 7.543], [9.245, 7.24, 10.346], [4.16, 0.255, 6.416], [5.475, 5.844, 8.44], [10.224, 3.239, 12.208], [4.175, 7.852, 7.022], [10.364, 5.351, 6.653], [8.543, 8.26, 6.49], [1.026, 4.237, 6.796], [3.484, 5.927, 12.439], [8.767, 2.523, 11.847], [4.233, 2.712, 5.272], [6.994, 0.884, 10.668], [5.255, 3.833, 5.887], [0.871, 0.645, 20.808], [7.381, 1.065, 24.776], [1.523, 4.218, 19.642], [7.384, 4.565, 24.786], [2.13, 1.063, 24.777], [3.635, 1.078, 21.522], [3.425, 9.806, 24.408], [5.333, 0.638, 17.02], [6.828, 6.178, 20.551], [10.151, 2.813, 23.017], [7.963, 2.694, 14.554], [3.21, 4.503, 20.942], [10.822, 5.056, 18.091], [9.822, 8.065, 24.829], [7.429, 6.312, 22.824], [7.278, 2.68, 20.439], [3.82, 10.262, 19.001], [7.426, 9.815, 22.819], [3.282, 6.496, 20.794], [10.35, 7.833, 18.054], [5.021, 6.521, 19.953], [1.889, 8.704, 16.415], [7.43, 2.821, 22.822], [7.752, 8.196, 16.33], [9.172, 3.906, 18.303], [2.178, 6.309, 22.824], [3.428, 2.809, 24.41], [7.382, 8.066, 24.778], [7.327, 9.968, 20.787], [10.662, 2.77, 19.03], [8.677, 9.812, 24.403], [4.898, 9.808, 23.017], [0.764, 1.063, 23.303], [8.678, 2.811, 24.407], [4.774, 8.456, 17.042], [8.678, 6.312, 24.41], [3.426, 6.307, 24.412], [0.763, 8.062, 23.304], [4.571, 8.059, 24.835], [4.026, 2.053, 17.715], [4.576, 4.557, 24.836], [2.298, 6.141, 19.08], [6.012, 8.059, 23.307], [8.145, 4.478, 19.908], [4.9, 6.309, 23.024], [9.916, 0.931, 19.463], [2.13, 8.059, 24.78], [0.767, 4.562, 23.307], [8.248, 2.13, 18.657], [2.586, 10.204, 20.736], [9.822, 1.059, 24.828], [10.149, 9.813, 23.011], [4.736, 5.554, 11.523], [4.57, 1.054, 24.83], [2.18, 2.819, 22.823], [6.116, 1.081, 21.177], [0.583, 4.63, 21.203], [8.607, 1.201, 20.979], [1.242, 6.712, 17.399], [6.017, 4.561, 23.311], [9.008, 9.532, 19.779], [4.238, 2.812, 20.856], [6.57, 8.125, 21.247], [4.903, 2.812, 23.023], [2.176, 9.81, 22.821], [9.826, 4.56, 24.83], [6.012, 1.059, 23.305], [10.522, 10.532, 17.673], [8.515, 8.374, 18.175], [2.133, 4.562, 24.785], [2.371, 8.245, 20.871], [10.15, 6.312, 23.02], [5.904, 7.742, 14.339], [5.45, 2.586, 19.208], [3.907, 10.175, 14.527], [7.772, 6.804, 18.936], [7.647, 0.487, 13.038], [3.839, 5.521, 13.965], [5.138, 9.768, 17.983], [6.654, 9.543, 18.83], [2.864, 2.617, 19.252], [8.508, 8.524, 13.799], [7.123, 2.36, 13.288], [2.998, 6.21, 16.313], [7.523, 7.623, 14.751], [10.643, 6.153, 15.562], [6.656, 3.989, 12.548], [3.827, 8.13, 15.097], [3.266, 4.705, 15.492], [5.586, 1.798, 13.95], [9.968, 9.914, 12.97], [0.447, 0.086, 14.955], [9.542, 5.054, 14.967], [5.98, 4.269, 21.221], [4.212, 3.607, 16.481], [1.223, 10.356, 16.425], [2.44, 1.031, 16.786], [8.126, 5.927, 14.507]]}, "run_times": ["melt and quench of 2 cells with the learned potential PET-MAD, 64 runs (170 atoms): 2,615 to 6,395 s each on 4 vCPUs (AMD EPYC, Intel Xeon).", "r²SCAN relaxation, 128 runs (170 atoms): 99 to 728 s each on 16 vCPUs (AMD EPYC, Intel Xeon).", "HSE06 single point, 4 runs (170 atoms): 606 to 1,028 s each on 16 vCPUs (AMD EPYC, Intel Xeon)."]}